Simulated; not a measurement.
{"formula": "CaIrIn4", "space_group": "Pmma", "property": "plasma frequency and Fermi velocity", "method": {"name": "r²SCAN", "program": "The DFT code and BoltzTraP2 26.3.1", "known_error": "In our tests on 28 metals, its plasma frequencies missed the measured ones by 13% in the median and were mostly too high, most of all in the magnets Fe and FeSn, at 1.7 and 2.6 times the measured."}, "notes": ["BoltzTraP2 interpolated the bands from 882 irreducible k-points. The sums over the Fermi surface are at 300 K, without spin–orbit coupling. The plasma frequency is Drude's, unscreened. All electrons are taken to have one mean free path λ, which isn't calculated. Correlations that make electrons heavier are left out."], "values": {"plasma_frequency_eV": 3.54, "rms_fermi_velocity_1e5_m_per_s": 7.36, "resistivity_times_mean_free_path_1e-16_ohm_m2": 30.3, "lowest_plasma_frequency_eV": 2.97, "highest_plasma_frequency_eV": 4.3, "resistivity_times_mean_free_path_along_best_axis_1e-16_ohm_m2": 20.8, "resistivity_times_mean_free_path_along_worst_axis_1e-16_ohm_m2": 40.8}, "structure": {"cell": {"a": 8.701, "b": 4.266, "c": 7.492}, "sites": [["Ca", "2e", 0.25, 0, 0.4016], ["Ir", "2e", 0.25, 0, 0.8058], ["In", "2a", 0, 0, 0], ["In", "2f", 0.25, 0.5, 0.0669], ["In", "4j", 0.0652, 0.5, 0.6855]], "relaxed_in": "r²SCAN", "starting_structure": "a calculated one from the Materials Project"}, "ground_state": {"method": "r²SCAN", "program": "dft", "energy_above_hull_meV_per_atom": 0, "magnetic_order": "none"}, "notes_on_the_results": {"notes": ["The plasma frequency is 4.30 eV along b, 3.20 along c and 2.97 along a, with a root mean square of 3.54.", "The resistivity times λ is 20.8 × 10⁻¹⁶ Ω m² along b, 37.7 along c and 40.8 along a, with a harmonic mean of 30.3."]}, "run_times": {"this_property": ["r²SCAN single point with band energies, 7 runs (12 atoms, 168 k-points): from 9 s (bands at 60 k-points) to 69 s (bands at 882 k-points) on 16 vCPUs (AMD EPYC), summing to 3.1 min.", "BoltzTraP2, band interpolation and Boltzmann transport, 4 runs (12 atoms, 4 bands): from 5 s (60 irreducible k-points) to 7 s (882 irreducible k-points) on 4 vCPUs (Intel Xeon), summing to 22 s.", "Together these used 51 vCPU-minutes."]}}